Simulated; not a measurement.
{"formula": "Sc6IrZn3", "space_group": "P2_1/m", "property": "orbital make-up of the electronic states", "method": {"name": "r²SCAN, with Löwdin's projections of the states", "program": "our DFT code", "known_error": "In our tests on 61 crystals, our DFT code and VASP agreed within 0.05 eV on a centre and 1 point on a share nine times in ten, but another choice of orbitals often changes a share by 10 to 60% of itself, and typically moves a centre by 0.1 eV, or by 0.3 for an early metal's d and 0.7 for a metal's p."}, "notes": ["Our DFT code projects the states on free atoms' orbitals, made orthogonal by Löwdin's method, and our own script averages over energy, so counts and shares are approximate.", "A shell's centre is the mean energy of the middle 80% of its filled states, over all its element's atoms, and its marks are the means around their 10% and 90% points. Its count includes its share of the bonds, so a formally empty shell has one too.", "In our tests against measurement (in arXiv:1505.05245 and arXiv:2007.11150), r²SCAN put the d states of Zn and Cd 1.6 to 3.2 eV too high.", "Energies are from the Fermi level, and states are counted down to −12 eV, or −17 for Sc 3d and Zn 3d. A shell may have gaps between its marks, so its centre is a mean and needn't be a level. Weight in a distant band can pull a mark far out, and the centre too.", "Densities of states are of both spins, and are converged to about 5%, except beside narrow peaks and in dips. Those at the Fermi level are averaged over about 0.1 eV, so beside a steep edge they take in its tail.", "The rest of the states lies in shells that aren't named, such as most elements' outer s, or in no orbital, as between the atoms. Most metals' empty p shells aren't projected on, so their neighbours' counts and shares take in part of that weight.", "The d shell of Sc is wide enough to take in part of the neighbours' states, so its weight in the filled states and at the Fermi level can be too high.", "These states are calculated without spin–orbit coupling, which would split Ir 5d."], "caution": "The crystal's structure or ground state is in some doubt; see the notes after the results.", "structure": {"cell": {"a": 8.257, "b": 4.729, "c": 10.356, "beta": 108.25}, "sites": [["Sc", "2e", 0.0307, 0.25, 0.4103], ["Sc", "2e", 0.2635, 0.25, 0.0012], ["Sc", "2e", 0.3735, 0.25, 0.3392], ["Sc", "2e", 0.3852, 0.25, 0.6335], ["Sc", "2e", 0.6562, 0.25, 0.1777], ["Sc", "2e", 0.8329, 0.25, 0.8333], ["Ir", "2e", 0.5421, 0.25, 0.9016], ["Zn", "2e", 0.0944, 0.25, 0.7178], ["Zn", "2e", 0.7278, 0.25, 0.528], ["Zn", "2e", 0.9829, 0.25, 0.1303]], "relaxed_in": "r²SCAN", "starting_structure": "a calculated one from the Alexandria database"}, "values": {"filled_shells": {"Sc 3d": {"electrons_per_atom": 2.0, "centre_eV": -1.65, "lower_mark_eV": -4.2, "upper_mark_eV": -0.3}, "Ir 5d": {"electrons_per_atom": 8.1, "centre_eV": -3.16, "lower_mark_eV": -4.0, "upper_mark_eV": -2.2}, "Zn 3d": {"electrons_per_atom": 9.9, "centre_eV": -7.2, "lower_mark_eV": -7.5, "upper_mark_eV": -7.0}}, "states_at_the_fermi_level_per_eV_per_atom": 0.6, "mean_states_per_eV_per_atom_in_ranges_from_the_fermi_level": {"−1.5 to 0 eV": 0.69, "−0.3 to 0 eV": 0.49, "0 to 0.3 eV": 0.68, "0 to 1.5 eV": 1.0}, "shares_at_the_fermi_level_percent": {"Sc 3d": 80, "Ir 5d": 2, "Zn 3d": 1, "the rest": 17}, "states_at_the_fermi_level_per_eV_per_atom_of_its_element": {"Sc 3d": 0.8, "Ir 5d": 0.12, "Zn 3d": 0.019}}, "ground_state": {"method": "r²SCAN", "program": "our DFT code", "energy_above_hull_meV_per_atom": 56, "magnetic_order": "ferromagnetic", "kind_of_order_is_decided_in_this_method": false}, "notes_on_the_results": {"notes": ["Within 1.5 eV of the Fermi level the density of states, per eV and atom and averaged over about 0.1 eV, is highest (1.19) at +1.45 eV. Within 1.5 eV of the Fermi level it is lowest (0.44) at −0.15 eV.", "The remaining notes are on the crystal's structure and ground state.", "The magnetic order is undecided, since the lowest states are too close to rank with confidence. DFT often gives a metal weak moments that the real one lacks, so this one's may not be real."]}, "run_times": {"this_property": ["Our DFT code, r²SCAN single point with density of states (20 atoms, 160 k-points, 882-point k-mesh for the density of states, spin-polarised): 7.8 min on 16 vCPUs (Intel Xeon)."]}}